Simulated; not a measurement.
{"material": "amorphous SiO₂/largely crystalline HfO₂ with an oxide layer of 50% C and 50% Gd", "family": "dipole layers between amorphous silica and largely crystalline hafnia", "design": {"dopant": "Gd", "codopant": "C", "share": 50}, "added_cations_1e14_per_cm2": {"C": 3.63, "Gd": 3.63}, "method": "Learned potentials made this structure. NEP89 quenched the two films, and PET-MAD relaxed them, and then, with every mass set to 25 u, melted the middle of the stack at 5000 K, held it at 3200 K for 4.5 ps, cooled it to 1400 K in 9 ps and then to 100 K, and relaxed it. r²SCAN in VASP at 420 eV (PAW, Γ point, dipole correction) then relaxed it for up to 12 steps, towards 0.12 eV/Å. Atoms tagged 0 stayed where the potentials put them, and those tagged 2 moved as one body. A threshold shift is the vacuum step of a blank, which is the same stack with a layer of HfO₂, less this stack's. The learned potential is poor for open 4f shells, so it melted Y in place of Gd, and only the DFT relaxation tells the two apart. There Gd is trivalent, with its 4f electrons held in the core, so their levels are left out of the gap. In trials with C alone, no chain of bonds joined the silica to the hafnia in 12 of 16 cells. The shift of such a cell is that of two separate faces with the oxide between them, and not of a bonded gate stack. About half of the carbon was free CO₂. Our DFT code has no PAW file of Eu, Gd or Yb with 4f in the core, so VASP calculated these cells. The undoped ones are our DFT code's.", "check_against_measurements": {"summary": "This method missed its check against measured shifts twice. At first, against the stack with no layer, only three of La, Al, Y, Mg and Sc had the right sign, where four were asked. The blank was brought in after that, and Ti, Ta, Sr and three lanthanides were tried, the last with Y standing in for them in the melt. Differences between layers were then 0.32 V off (root mean square), where 0.25 was allowed and predicting no change gives 0.44. Against the blank, ten of the 11 shifts were too negative, and two of the three measured as positive weren't reproduced. The most negative shift was about twice the largest reported for it, and for the four new elements with negative measured shifts, differences were no better than predicting none. So the check supports a large change's direction, and not its size. Most measured doses are unknown, and two values are inferred from abstracts. The other elements, and the gap, thickness and energy, are unchecked.", "properties": {"threshold shift": {"bar": "missed, with differences between layers 0.32 V off, where 0.25 was allowed and predicting no change gives 0.44, and two of three measured positive shifts not reproduced", "least_change_taken_as_resolved": "0.75 V"}}}, "limits": "There is no silicon channel, gate metal or fixed charge, and the layer was put at the interface by hand. The potentials have no explicit long-range electrostatics. PET-MAD's energies favour large dipoles more than r²SCAN's do, so it probably exaggerates differences between layers. The slab's free faces can set its gap. The melt's height is fixed by an assumed volume for each oxide, which the added thickness mostly repeats.", "zero_of_the_shifts": "The blank only adds HfO₂ to HfO₂, which should shift nothing, yet its vacuum step lies 0.26 ± 0.05 V from that of the stack with no layer, for an unknown cause. So the zero of these shifts is unsure by about that much, and those from the blank were mostly more negative than the measured ones.", "cells": 125, "threshold_shift_V": {"mean": -0.53, "standard_error": 0.09}, "added_thickness_angstrom": {"mean": 3.189, "standard_error": 0.026}, "slab_gap_r2SCAN_plus_HSE06_opening_eV": {"mean": 5.009, "standard_error": 0.07}, "energy_per_cation_from_crystalline_oxide_eV": {"mean": -0.198, "standard_error": 0.035}, "single_cells_shifts_V": [-0.57, -0.48, -1.56, -0.11, -0.41, 0.25, -0.8, -1.61, -0.47, -1.46, -0.67, -1.67, -1.64, 0.99, 0.77, -0.65, 0.48, -1.83, -0.07, -0.39, 0.2, -1.5, -0.48, -1.92, -2.08, -0.44, -0.84, -0.23, -0.41, -1.53, 0.03, -1.51, 0.21, -0.88, -0.81, 0.35, 1.87, -1.18, -0.24, -0.21, -1.19, 0.35, -0.16, 3.04, -1.34, 1.24, -2.0, -0.7, -0.19, -1.75, 0.15, -1.67, -0.57, -0.19, -1.69, -1.69, 2.06, -0.42, 0.76, -0.86, -0.18, -1.93, -0.99, -0.29, -1.9, -1.41, -0.47, -0.34, -0.02, -0.31, 0.03, 0.44, 0.69, -1.01, 0.45, -0.97, -0.3, -0.32, -3.09, 0.43, -1.98, -1.03, -0.23, -1.01, 0.38, -0.77, 0.14, 0.05, 0.3, -0.58, 0.16, 0.2, -0.97, -2.01, -0.29, -0.14, -1.66, -2.27, -1.3, 0.08, 0.17, 0.82, -1.06, -0.53, -0.82, -1.86, 0.68, -0.34, -1.0, -1.16, -0.86, -1.12, -3.4, -0.2, 2.08, -1.82, 0.1, -0.18, 0.04, 0.18, -0.79, 0.77, -1.43, -0.81, 1.05], "report": "Means over 125 cells, each ± its standard error. Learned potentials melted, quenched and relaxed them, and r²SCAN relaxed their middles further.\nLeft out: 2 because an atom of the melt reached an outer face; 1 because the gap was under 0.2 eV.\nThreshold shift from the blank: −0.53 ± 0.09 V. Single cells scatter by 1.01 V, with quartiles of −1.18, −0.47 and +0.08 V.\nThat is a dipole of −0.19 ± 0.03 D for each added cation, counted positive where the hafnia's side is positive.\nFrom the stack with no layer, the shift would be −0.28 ± 0.09 V. The check against measurements didn't settle which zero is better.\nFormal ionic charges on the same atoms, with no electronic screening, would give −0.78 ± 0.33 V from the blank.\nNo measured shift was compared for C.\nMeasured with Gd alone, in other stacks: about −0.35 V from a cap of unknown dose, though +0.11 V without the gate's silicon overlayer (Caraveo-Frescas et al., Applied Physics Letters, 2012).\nC: effective coordination number 2.6, with C–O bonds of 1.24 Å. Of its oxygens, 6% also bind Si and 36% Hf. Its depths have a standard deviation of 1.6 Å.\nGd: effective coordination number 5.3, with Gd–O bonds of 2.29 Å. Of its oxygens, 27% also bind Si and 58% Hf. Its depths have a standard deviation of 2.0 Å.\nAgainst the stack with no layer, Si–O–Si bridges change by +1.1 ± 0.2 a cell, and oxygens on just one Si by −2.1 ± 0.3. Against the blank, whose HfO₂ itself opens about two bridges, they change by +3.1 ± 0.2 and −6.2 ± 0.3.\nThickness added to the stack with no layer: +3.19 ± 0.03 Å. The melt was held 3.25 Å taller, by an assumed 44.8 Å³ for each added cation with its oxygen, so this thickness mostly repeats an input.\nGap of the whole slab: 5.01 ± 0.07 eV, against 5.10 in the blank. It is r²SCAN's mean of 3.90 eV, plus the 1.11 eV that HSE06 adds in 4 of the cells.\nIn r²SCAN the highest filled state lies 93% on O, with 34% in the two unmelted outer layers. In r²SCAN the lowest empty state lies 60% on Hf, 25% on O, 9% on Si, with 67% in the two unmelted outer layers. A state's shares are of its weight inside VASP's PAW spheres, and another division would give other shares.\nEnergy to take in a cation from CO₂ (space group 205, relaxed in r²SCAN in VASP) and Gd₂O₃ (space group 206, relaxed in r²SCAN in VASP): −0.20 ± 0.04 eV. It includes what the fast quench leaves in the glass.\nThe learned potential is poor for open 4f shells, so it melted Y in place of Gd, and only the DFT relaxation tells the two apart. There Gd is trivalent, with its 4f electrons held in the core, so their levels are left out of the gap.\nIn trials with C alone, no chain of bonds joined the silica to the hafnia in 12 of 16 cells. The shift of such a cell is that of two separate faces with the oxide between them, and not of a bonded gate stack. About half of the carbon was free CO₂.\nour DFT code has no PAW file of Eu, Gd or Yb with 4f in the core, so VASP calculated these cells. The undoped ones are our DFT code's.\nr²SCAN's root mean square force on the melted atoms was 0.37 eV/Å before it relaxed them. The largest force left in a cell has a median of 0.30 eV/Å, and is at most 2.98.", "run_times": ["melt and quench of 2 cells with the learned potential PET-MAD, 64 runs (166 atoms): 3,452 to 7,091 s each on 4 vCPUs (AMD EPYC).", "r²SCAN relaxation in VASP, 126 runs (166 atoms): 1,033 to 8,499 s each on 16 vCPUs (AMD EPYC, Intel Xeon).", "HSE06 single point in VASP, 4 runs (166 atoms): 1,476 to 3,916 s each on 16 vCPUs (AMD EPYC)."]}